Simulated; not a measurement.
{"formula": "KNaGa2Cl8", "space_group": "R-3", "property": "relaxed structure and formation energy", "method": {"name": "r²SCAN+rVV10", "program": "dft"}, "notes": ["A learned potential took the relaxation's first steps, and DFT finished it. No distortion of lower symmetry was looked for, except any that an order of spins or orbitals brings, so the crystal may be unstable against one.", "The hull is built from a list of measured and predicted phases of these elements, in the same method. Most of those were relaxed by a learned potential and then loosely by DFT, which in a few left the potential's cell as it was.", "A label such as Cl1 counts that element's sites, in the structure's order.", "The formation energy is relative to bcc K, bcc Na, α-Ga and Cl₂ molecules.", "Our list of phases has no other structure of this formula, so none was compared.", "The gap of a halide in r²SCAN+rVV10 is typically 25 to 35% too narrow, by our tests."], "values": {"formation_energy_eV_per_atom": -1.735, "energy_above_hull_meV_per_atom": 4, "cohesive_energy_eV_per_atom": 3.29, "band_gap_eV": 5.17, "gap_is_direct": true, "least_direct_gap_eV": 5.17, "density_g_per_cm3": 2.57, "volume_Å3_per_atom": 26.09, "magnetic_order": "none", "dimensions_of_bonding": 3, "is_polar": false, "nearest_neighbours_Å": {"Ga–Cl": 2.18, "Na–Cl": 2.79, "K–Cl": 3.49}, "neighbours": {"K": "12 Cl (6 at 3.49 and 6 at 3.67 Å) [KCl₁₂ cuboctahedron]", "Na": "6 Cl at 2.79 Å [NaCl₆ octahedron]", "Ga": "4 Cl at 2.18 Å [GaCl₄ tetrahedron]", "Cl1": "1 Ga at 2.18 Å and 3 K at 3.67 Å", "Cl2": "1 Ga at 2.18 Å, 1 Na at 2.79 Å and 1 K at 3.49 Å"}, "lowest_mixture_of_other_formulas": [{"formula": "KGaCl4", "space_group": "P2_1/c", "share_of_atoms": 0.5, "formation_energy_eV_per_atom": -1.789, "structure_is_from": "the Materials Project"}, {"formula": "NaGaCl4", "space_group": "P2_12_12_1", "share_of_atoms": 0.5, "formation_energy_eV_per_atom": -1.69, "structure_is_from": "the Materials Project"}], "energy_above_that_mixture_meV_per_atom": 4}, "structure": {"cell": {"a": 6.355, "c": 26.858}, "sites": [["K", "3a", 0, 0, 0], ["Na", "3b", 0, 0, 0.5], ["Ga", "6c", 0, 0, 0.2523], ["Cl", "6c", 0, 0, 0.3334], ["Cl", "18f", -0.0065, 0.3542, 0.4394]], "relaxed_in": "r²SCAN+rVV10", "before_relaxation": {"source": "a calculated one from the Alexandria database", "space_group": "R-3", "cell": {"a": 6.579, "c": 28.267}, "sites": [["K", "3a", 0, 0, 0], ["Na", "3b", 0, 0, 0.5], ["Ga", "6c", 0, 0, 0.2515], ["Cl", "6c", 0, 0, 0.3294], ["Cl", "18f", 0.0037, 0.3587, 0.4389]]}}, "notes_on_the_results": {"notes": ["Through its 6 Cl, Na shares corners with 6 Ga. Through its 4 Cl, Ga shares corners with 3 Na. That count leaves out K.", "No moments survive from a start with parallel spins.", "The band gap is direct, at Γ."], "on_the_method": {"known_error": "On compounds with a large volume per atom in our tests, it missed measured formation enthalpies by 0.06 eV per atom and volumes by 1.7% on average. Its competing phases and elements may have used any of our builds. Put on one zero, their energies agreed within 0.13 meV per atom in nine of ten, but about one magnetic run in fifty ended in another state."}}, "run_times": {"relaxation_and_ground_state": ["The learned potential PET-MAD, first guess at the structure, which DFT may not use (12 atoms): 14 s on 4 vCPUs (AMD EPYC).", "r²SCAN+rVV10 single point (12 atoms, 32 k-points, spin-polarised): 17 s on 4 vCPUs (Intel Xeon).", "r²SCAN+rVV10 single point (12 atoms, 196 k-points): 5 s on 16 vCPUs (Intel Xeon).", "r²SCAN+rVV10 relaxation (12 atoms, 32 k-points, 7 steps): 7 s on 16 vCPUs (AMD EPYC).", "r²SCAN+rVV10 single point with band energies, 2 runs (12 atoms, 32 k-points): 5 s (bands at 50 k-points) and 6 s (bands at 33 k-points) on 16 vCPUs (Intel Xeon).", "Together these used 8.2 vCPU-minutes."]}}